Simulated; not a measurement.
{"formula": "BaRuF6", "space_group": "R-3m", "property": "electronic permittivity and Born charges", "method": {"name": "HSE06 perturbation theory, with the ions held, on the structure from r²SCAN, in its magnetic order and averaged over that order's domains", "program": "dft", "known_error": "In our tests of HSE06 on 15 magnetic insulators, beside four in which it gave no value or didn't finish, the electronic permittivity was typically 6% from the measured one, and no crystal's mean error was much over 10%, except in two compounds of Eu, whose values were 20 and 51% too high, but no tested crystal had a moment on a 4d or 5d metal."}, "notes": ["The indices and the reflectance, at normal incidence, hold well below the gap and above the vibrations, and the polarisability is by Clausius and Mossotti's relation. A single permittivity is a mean over directions, and the single index and the reflectance follow from the mean electronic permittivity. The principal indices are listed lowest first, and the birefringence is their spread.", "Tensors have x along a and y in the plane of a and b, and a Born tensor is that of the atom at its site's listed position, with a row for each direction of the field.", "The remaining notes are on the crystal's structure and ground state.", "r²SCAN can choose the wrong magnetic order, or give one to a crystal that really has none."], "caution": "Some of these results are doubtful; see the notes after them.", "structure": {"cell": {"a": 7.496, "c": 7.205}, "sites": [["Ba", "3a", 0, 0, 0], ["Ru", "3b", 0, 0, 0.5], ["F", "18h", 0.1183, 0.8817, 0.6607]], "relaxed_in": "r²SCAN", "starting_structure": "a calculated one, made by putting other elements into a structure from the Materials Project or the Crystallography Open Database and relaxing it with the learned potential PET-OMat"}, "values": {"electronic_permittivity": 2.57, "refractive_index": 1.6, "principal_refractive_indices": [1.586, 1.586, 1.634], "birefringence": 0.048, "reflectance_below_the_gap": 0.054, "electronic_polarisability_Å3_per_formula_unit": 9.57, "electronic_permittivity_tensor": [[2.51, 0, 0], [0, 2.51, 0], [0, 0, 2.67]], "born_charges_e": [{"site": "Ba", "mean": 2.87, "tensor": [[2.85, 0, 0], [0, 2.85, 0], [0, 0, 2.92]]}, {"site": "Ru", "mean": 3.85, "tensor": [[3.66, 0, 0], [0, 3.66, 0], [0, 0, 4.25]]}, {"site": "F", "mean": -1.12, "tensor": [[-1.36, 0.47, -0.53], [0.47, -0.81, 0.31], [-0.55, 0.32, -1.19]]}]}, "ground_state": {"method": "r²SCAN", "program": "dft", "energy_above_hull_meV_per_atom": 0, "magnetic_order": "antiferromagnetic"}, "notes_on_the_results": {"notes": ["Where the gap without exact exchange is narrow or closed, as it is here, HSE06's electronic permittivity can be far off.", "The structure's stability wasn't tested in HSE06. In r²SCAN a vibration at Γ is imaginary, at 43i cm⁻¹.", "The remaining notes are on the crystal's structure and ground state.", "In its magnetic order, a distortion strains the crystal by up to 1.6% and shifts atoms by up to 0.01 Å, which is averaged out in the structure that is given.", "Without a U, the gap in r²SCAN of a compound with moments on an open d shell can be several times too narrow.", "The ground state leaves out spin–orbit coupling, which is strong on Ru, and can change or remove the moments, and with them the order and any gap."]}, "run_times": {"this_property": ["HSE06 single point (16 atoms, 36 k-points, spin-polarised): 28 s on 16 vCPUs (AMD EPYC).", "HSE06 DFPT permittivity and Born charges with their ground state (16 atoms, 36 k-points, further k-points of its own for the field's response, spin-polarised): 5.2 min on 32 vCPUs (Intel Xeon).", "Together these used 2.9 vCPU-hours."]}}